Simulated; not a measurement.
{"formula": "SiC", "space_group": "F-43m", "property": "point defect", "of": {"defect": "N on C's site"}, "method": {"name": "HSE06 supercell at one k-point, with the atoms relaxed from where r²SCAN left them after a search in PBEsol, and corrected for its size, with r²SCAN's changes of energy in a larger supercell of 144 atoms", "program": "VASP 6.6.1, with our DFT code for the band gap and the permittivities, and pydefect 0.10.1 for the correction", "known_error": "Twenty donors' levels were 0.13 eV from measured ones on average, but the eight deeper than 0.1 eV were 0.3 off and the worst 1.2; those tests had no larger supercell and no relaxation in the hybrid."}, "notes": ["Charges from +1 to −1 were calculated, in a supercell of 72 atoms whose images lie 9.7 Å apart. There, at one mean-value k-point, away from Γ, VASP relaxed seven defect structures with PBEsol, and then, with r²SCAN, the best at each charge that the defect held. A relaxation stops, often at its first step in the second functional, once it is predicted to gain under 4 meV more in the first or 8 meV in the second, and that gain is counted. One that runs out of steps may have up to 50 meV left. The size correction (after Kumagai and Oba) uses a static permittivity of 9.8.", "A DX centre isn't ruled out, since the search has missed that deep state of charge −1 in other such donors. Only the nearest neighbours are listed, so longer bonds may be left out.", "A shallow level's depth isn't the hybrid's own, since the model takes its mass and permittivity from the study in r²SCAN.", "The remaining notes are on the crystal's structure and ground state.", "The gap in r²SCAN is typically 20 to 30% too narrow, by our tests."], "caution": "Some of these results are doubtful; see the notes after them.", "structure": {"cell": {"a": 4.356}, "sites": [["Si", "4a", 0, 0, 0], ["C", "4c", 0.25, 0.25, 0.25]], "relaxed_in": "r²SCAN", "starting_structure": "a measured one from the Crystallography Open Database"}, "values": {"host_band_gap_eV": 2.23, "stable_charges": [1, 0], "further_charges_may_be_stable": true, "transition_levels": [{"charges": "+1/0", "above_valence_band_eV": 2.19, "below_conduction_band_eV": 0.04, "kind": "shallow donor"}]}, "measured": ["Measured on SiC (3C, F-43m): defect level below the conduction band 0.053 eV (for N, donor, optical ionisation energy).", "Measured on SiC (β, F-43m): defect level below the conduction band 45 meV (for N, donor, electrical ionization energy, N concentration up to 1e17 cm-3).", "Measured on SiC (3C, F-43m): defect level below the conduction band 53.6 meV (for N, donor, C site, low temperature, two-electron satellite photoluminescence).", "Measured on SiC (3C, F-43m): defect level below the conduction band 0.0565 eV (for N, donor).", "Measured on SiC (3C, F-43m): defect level below the conduction band 54 meV, or 0.054 eV (for N, donor, level D1).", "Measured on SiC (3C, F-43m): defect level below the conduction band 50 meV (for N, donor, shallowest site)."], "ground_state": {"method": "r²SCAN", "program": "our DFT code", "energy_above_hull_meV_per_atom": 0, "magnetic_order": "none"}, "notes_on_the_results": {"notes": ["VASP then relaxed the perfect cell and two of the defect's structures in HSE06, on the same lattice. The perfect cell's atoms hardly moved. The valence-band top is the perfect cell's highest level, moved by r²SCAN's step from its k-point to the true top, and the gap of 2.2 eV is HSE06's by our DFT code.", "With r²SCAN, VASP also relaxed the states that are stable or nearly so in a larger supercell, of 144 atoms whose images lie 12.7 Å apart, and corrected them likewise. That changed their energies by 0.00 eV at +1. HSE06 wasn't run in that cell, and its energies at those charges are given the same changes.", "As the Fermi level rises through the gap, the defect's charge goes from +1 to 0. (+1/0) is shallow: no deeper state of its electron was found, and a hydrogen-like model with a calculated band mass of 0.29 free-electron masses binds it by roughly 0.042 eV. No negative state was found to be stable in the gap.", "Counting from the valence-band top, the study from r²SCAN's energies, in the same gap, has (+1/0) shallow, about 0.042 eV from the conduction-band bottom by a hydrogen-like model.", "At a charge of +1, it has 4 Si at 1.91 Å, where C had 4 Si at 1.89 Å.", "In HSE06 some of the charge is in a band at a charge of 0, so that state is left out.", "The defect's own relaxation in HSE06 gained 0.00 eV at +1.", "These further numbers aren't settled. A state at a charge of 0 isn't counted, since some of the charge is in a band. If it is counted, then by HSE06's own states, at +1 and 0, (+1/0) lies 0.29 eV inside the conduction band. The energy of so spread an electron depends on the cell. At its one k-point, the perfect crystal's lowest empty level lies 0.76 eV above the conduction-band bottom, and the electron gains up to 0.18 eV by exchange with itself.", "The remaining notes are on the crystal's structure and ground state.", "One structure of this formula that might lie lower, SiC (space group R3m, with 98 atoms in its primitive cell), went uncalculated, so the energy above the hull may be too low."]}, "run_times": {"this_property": ["Our DFT code, r²SCAN single point (2 atoms, 432 k-points): 3 s on 4 vCPUs (AMD EPYC).", "Our DFT code, HSE06 single point with band energies (2 atoms, 432 k-points, bands at 1 k-point): 4 s on 16 vCPUs (AMD EPYC).", "Our DFT code, r²SCAN single point with band energies (2 atoms, 10×10×10 k-mesh, bands at 4 k-points): 3 s on 4 vCPUs (AMD EPYC).", "Our DFT code, r²SCAN DFPT Γ-point phonons, permittivity and Born charges with their ground state (2 atoms, 432 k-points, 432-point k-mesh for the density and further k-points of its own for the field's response): 5 s on 4 vCPUs (AMD EPYC).", "pydefect, finite-size charge corrections, 8 runs: 2 to 4 s each on 4 vCPUs, summing to 21 s.", "Its runs, timed or not, include those on the perfect crystal, and the semilocal search for the defect's structures."]}}